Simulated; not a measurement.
{"formula": "Rb2NaIn3Br6", "space_group": "C2/m", "property": "effective masses", "method": {"name": "r²SCAN+rVV10 without spin–orbit coupling or phonons, as the bare bands' conductivity masses, averaged over each edge's carriers at 300 K", "program": "The DFT code and BoltzTraP2 26.3.1", "known_error": "We have no test on bands as narrow as its holes', whose masses depend strongly on the functional, and whose real carriers often hop as small polarons, while in our tests the electrons' masses of 12 semiconductors were 8% off HSE06's."}, "notes": ["A carrier's mass is the harmonic mean over directions.", "The distance to the next band is the least at one k-point, among the states within 0.1 eV of the edge.", "Spin–orbit coupling on its heavy atoms can change the masses markedly.", "Coordinates of k are in the reciprocal axes of the conventional cell.", "The remaining notes are on the crystal's structure and ground state.", "The gap of a halide in r²SCAN+rVV10 is typically 25 to 35% too narrow, by our tests."], "structure": {"cell": {"a": 8.132, "b": 13.828, "c": 7.958, "beta": 109.05}, "sites": [["Rb", "4g", 0, 0.3358, 0], ["Na", "2a", 0, 0, 0], ["In", "2d", 0, 0.5, 0.5], ["In", "4h", 0, 0.1703, 0.5], ["Br", "4i", 0.217, 0, 0.7378], ["Br", "8j", 0.2245, 0.1482, 0.2331]], "relaxed_in": "r²SCAN+rVV10", "starting_structure": "a calculated one from the Alexandria database"}, "values": {"electron_mass_mₑ": 0.47, "electron_masses_by_direction_mₑ": {"at 4° from a": 0.39, "along b": 0.42, "at 4° from the normal to the ab plane": 0.68}, "electron_density_of_states_mass_mₑ": 0.47, "effective_density_of_conduction_states_at_300_K_per_cm3": 8e+18, "conduction_bottom_at": "zone-boundary point k = (0, 0, 0.5)", "distance_to_the_next_conduction_band_eV": 0.89, "hole_mass_mₑ": 3.3, "hole_masses_by_direction_mₑ": {"at 16° from the normal to the ab plane": 2.2, "along b": 4.3, "at 16° from a": 4.5}, "hole_density_of_states_mass_mₑ": 5.4, "effective_density_of_valence_states_at_300_K_per_cm3": 3.2e+20, "valence_top_at": "near k = (0.6, 0, 0.01)", "distance_to_the_next_valence_band_eV": 0.0}, "ground_state": {"method": "r²SCAN+rVV10", "program": "dft", "energy_above_hull_meV_per_atom": 64, "magnetic_order": "none"}, "run_times": {"this_property": ["r²SCAN+rVV10 single point with band energies, 5 runs (12 atoms, 3×3×3 k-mesh): from 9 s (bands at 46 k-points) to 25 s (bands at 320 k-points) on 16 vCPUs, summing to 76 s.", "r²SCAN+rVV10 single point with band energies, 2 runs (12 atoms, 3×3×3 k-mesh): 6 s (bands at 1 k-point) and 12 s (bands at 15 k-points) on 4 vCPUs (Intel Xeon).", "BoltzTraP2, band interpolation and Boltzmann transport (12 atoms, 4 bands, 569 irreducible k-points): 17 s on 4 vCPUs (Intel Xeon).", "Together these used 23 vCPU-minutes."]}}